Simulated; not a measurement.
{"formula": "LaSiP", "space_group": "Cmcm", "property": "Bader charges", "method": {"name": "r²SCAN, with Bader's analysis of the density", "program": "our DFT code", "known_error": "In our tests on over 100 crystals, our DFT code's and VASP's mean charges of an element differed by 0.01 e in the median, and by about 0.3 e at most, in perchlorates, where our DFT code's match a calculation with all the electrons."}, "notes": ["A Bader charge is not an oxidation state: in a salt it's usually smaller, and in an alloy it also counts how the atoms share the space.", "Our own script averages the atoms' charges, and gives any maximum of the density on a bond between two like atoms of a non-metal or metalloid to those atoms.", "Electrons between the atoms, as in an electride, count as an atom's unless the density has a maximum there."], "values": {"mean_charges_e": {"La": 1.64, "Si": 0.06, "P": -1.7}, "mean_basin_volumes_Å3": {"La": 22.0, "Si": 18.6, "P": 29.1}}, "structure": {"cell": {"a": 4.199, "b": 15.361, "c": 4.324}, "sites": [["La", "4c", 0, 0.1311, 0.25], ["Si", "4c", 0, 0.4719, 0.25], ["P", "4c", 0, 0.3298, 0.25]], "relaxed_in": "r²SCAN", "starting_structure": "a calculated one from the Alexandria database"}, "ground_state": {"method": "r²SCAN", "program": "our DFT code", "energy_above_hull_meV_per_atom": 98, "magnetic_order": "none"}, "run_times": {"this_property": ["Our DFT code, r²SCAN single point with Bader charges (6 atoms, 672 k-points): 11 s on 4 vCPUs (AMD EPYC)."]}}